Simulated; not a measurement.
{"formula": "Zn2GeO4", "space_group": "R-3", "property": "relaxed structure and ground state", "method": {"name": "BLYP", "program": "dft", "in_general": "The crystal is relaxed with density functional theory in a plane-wave PAW code, using BLYP, a GGA functional, with spin. DFT starts from a learned potential's guess (PET-MAD or PET-OMat) where that lies near the starting structure, and from the starting structure too where the guess goes far. A few collinear magnetic orders are tried wherever a moment survives, and the relaxation keeps the starting symmetry unless such an order lowers it. All this is at 0 K, for perfectly ordered crystals, without zero-point energy, spin–orbit coupling, a Hubbard U or long-range dispersion forces."}, "values": {"volume_Å3_per_atom": 14.25, "density_g_per_cm3": 4.45, "formation_energy_eV_per_atom": -1.619, "band_gap_eV": 1.91, "least_direct_gap_eV": 1.91, "magnetic_order": "none"}, "structure": {"cell": {"a": 14.584, "c": 9.744}, "sites": [["Zn", "18f", 0.017, 0.2099, 0.084], ["Zn", "18f", 0.0216, 0.213, 0.417], ["Ge", "18f", 0.0161, 0.2115, 0.7501], ["O", "18f", 0.0016, 0.3264, 0.7488], ["O", "18f", 0.0806, 0.2073, 0.904], ["O", "18f", 0.0835, 0.2076, 0.5981], ["O", "18f", 0.0986, 0.2139, 0.2491]], "relaxed_in": "BLYP", "starting_structure": "a measured one from the Crystallography Open Database", "before_relaxation": {"space_group": "R-3", "cell": {"a": 14.27, "c": 9.581}, "sites": [["Zn", "18f", 0.021, 0.215, 0.083], ["Zn", "18f", 0.021, 0.215, 0.417], ["Ge", "18f", 0.021, 0.215, 0.75], ["O", "18f", 0.001, 0.329, 0.75], ["O", "18f", 0.091, 0.221, 0.904], ["O", "18f", 0.091, 0.222, 0.597], ["O", "18f", 0.109, 0.223, 0.25]]}}, "measured": ["Measured at an unlisted temperature: a = 14.270 Å and c = 9.581 Å (Soviet Physics Crystallography 15, 387, 1970; COD 9014631). The relaxed volume is 6.2% larger. In the measured cell, the relaxed fractional coordinates put every atom within 0.18 Å of its measured place."], "notes_on_the_results": {"notes": ["Relaxed Zn₂GeO₄: space group R-3, 42 atoms in the primitive cell, 14.25 Å³ per atom, 4.45 g/cm³", "Neighbours: Zn1 and Zn2 have 4 O at 1.98 to 2.02 Å [ZnO₄ tetrahedron, angles 105 to 118°]. Ge has 4 O (3 at 1.79 and 1 at 1.80 Å) [GeO₄ tetrahedron]. O1, O2, O3 and O4 have 1 Ge at 1.79 to 1.80 Å and 2 Zn at 1.98 to 2.02 Å. The shortest Zn–Zn distance is 3.25 Å and Zn–Ge 3.25 Å.", "DFT ends in this structure both from the starting structure and from a learned potential's guess.", "Formation energy: −1.619 eV per atom, from hcp Zn (space group P6_3/mmc), Ge (space group Fd-3m) and O₂ molecules.", "Magnetism: no moments survive from a start with parallel spins.", "Band gap (BLYP): 1.91 eV, direct, at Γ."]}, "run_times": {"this_calculation": ["The learned potential PET-MAD, first guess at the structure, which DFT may not use (42 atoms): 16 s on 4 vCPUs (AMD EPYC).", "BLYP single point, 3 runs (42 atoms): from 8 s (3×3×3 k-mesh, spin-polarised) to 16 s (4×4×4 k-mesh) on 16 vCPUs (AMD EPYC), summing to 33 s.", "BLYP relaxation, 2 runs (42 atoms, 3×3×3 k-mesh): 9 s (5 steps) and 15 s (6 steps) on 16 vCPUs (AMD EPYC).", "BLYP single point with band energies (42 atoms, 3×3×3 k-mesh, bands at 47 k-points): 13 s on 16 vCPUs (AMD EPYC).", "BLYP single point with band energies (42 atoms, 3×3×3 k-mesh, bands at 3 k-points): 11 s on 4 vCPUs (AMD EPYC).", "Together these used 20 vCPU-minutes."]}}